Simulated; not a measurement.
{"material": "amorphous SiO₂/largely crystalline HfO₂ with an oxide layer of 75% Sr and 25% Nb", "family": "dipole layers between amorphous silica and largely crystalline hafnia", "design": {"dopant": "Nb", "codopant": "Sr", "share": 75}, "added_cations_1e14_per_cm2": {"Nb": 1.81, "Sr": 5.44}, "method": "Learned potentials made this structure. NEP89 quenched the two films, and PET-MAD relaxed them, and then, with every mass set to 25 u, melted the middle of the stack at 5000 K, held it at 3200 K for 4.5 ps, cooled it to 1400 K in 9 ps and then to 100 K, and relaxed it. r²SCAN at 500 eV (PAW, Γ point, dipole correction) then relaxed it for up to 12 steps, towards 0.12 eV/Å. Atoms tagged 0 stayed where the potentials put them, and those tagged 2 moved as one body. The undoped stacks' and crystalline oxides' values were calculated beforehand in the DFT code, with the same PAW files. A threshold shift is the vacuum step of a blank, which is the same stack with a layer of HfO₂, less this stack's.", "check_against_measurements": "This method missed its check: for six elements, differences between mean shifts were 0.32 V off, where 0.25 was allowed and predicting no change gives 0.44. That supports a large change's direction, and not its size. The other quantities are unchecked. No measured shift was compared for Nb. Measured with Sr alone, in other stacks: the most negative of five caps of unknown dose (Kirsch et al., Applied Physics Letters, 2008), whose shifts were 0.25 to 0.6 V in size (Sivasubramani et al., VLSI Symposium 2007).", "limits": "There is no silicon channel, gate metal or fixed charge, and the layer was put at the interface by hand. The potentials have no explicit long-range electrostatics. PET-MAD's energies favour large dipoles more than r²SCAN's do, so it probably exaggerates differences between layers. The slab's free faces can set its gap. The melt's height is fixed by an assumed volume for each oxide, which the added thickness mostly repeats.", "note": "This is one small glass. Its step scatters from glass to glass by 0.6 to 1.2 V, depending on the layer, so only the mean of many is a prediction. A state's shares are as the DFT code divides it among the atoms, and another division would give other shares.", "zero_of_the_shifts": "The blank only adds HfO₂ to HfO₂, which should shift nothing, yet its vacuum step lies 0.26 ± 0.05 V from that of the stack with no layer, for an unknown cause. So the zero of these shifts is unsure by about that much, and those from the blank were mostly more negative than the measured ones.", "threshold_shift_of_all_cells_V": {"mean": -0.974, "standard_error": 0.083, "cells": 128, "mean_from_the_stack_with_no_layer": -0.709}, "r2SCAN": {"vacuum_step_hafnia_less_silica_eV": -0.86, "slab_gap_eV": 3.45, "highest_filled_state_shares": {"O": 0.95, "Si": 0.0, "Hf": 0.04, "Sr": 0.01, "Nb": 0.0}, "lowest_empty_state_shares": {"O": 0.35, "Si": 0.0, "Hf": 0.06, "Sr": 0.01, "Nb": 0.58}, "threshold_shift_V": -1.139, "largest_force_left_eV_per_angstrom": 0.525, "dopants": {"Nb": {"effective_coordination_number": 5.16, "oxygen_bond_angstrom": 1.939, "share_of_its_oxygens_on_Si": 0.0, "share_of_its_oxygens_on_Hf": 0.9}, "Sr": {"effective_coordination_number": 5.31, "oxygen_bond_angstrom": 2.521, "share_of_its_oxygens_on_Si": 0.38, "share_of_its_oxygens_on_Hf": 0.65}}, "Si_O_Si_bridges": 44, "oxygens_on_one_Si": 8, "O_O_bonds": 0}, "HSE06_on_that_structure": {"vacuum_step_hafnia_less_silica_eV": -0.963, "slab_gap_eV": 4.52}, "structure_from_the_learned_potentials": {"cell_angstrom": [10.5, 10.5, 29.0], "elements": "O O O O Si O O Si O O O Si O O Si O O Si O O O O O O O O O O Si O Si O Si O O Si O Si O O O O Si O Si O O Si O O Si Si Si O O Si O O O O O Si Si O Si Si O Si Si Si O O O O O O O O O O O Hf Hf O Hf Hf O O O O O O O O O O O O O Hf O Hf O Hf O O O Hf O O O O Hf O O O O O Hf O Hf O Hf Hf Hf Hf Hf Hf Hf Hf O O O Hf Hf O O Hf O O O Hf O Hf O O O O Sr Sr O Sr O Nb Sr Sr O O Nb O Sr O O", "tags": "1011110101001111001100110100100110001000100101010101011100000001010010011121111122212121112221212222221212111222111122121121111121221222222211121111111111111111111", "positions_angstrom": [[1.049, 1.89, 9.887], [8.316, 8.392, 5.349], [2.544, 5.488, 12.212], [1.744, 9.612, 12.066], [9.496, 1.535, 13.498], [8.138, 6.759, 12.455], [6.318, 6.711, 5.17], [1.147, 4.854, 12.78], [1.421, 1.264, 5.424], [9.288, 2.963, 14.166], [6.534, 1.057, 5.849], [5.37, 5.598, 5.862], [3.975, 10.011, 10.163], [3.723, 7.702, 8.757], [6.928, 9.55, 10.661], [8.273, 0.503, 13.871], [9.181, 1.003, 5.49], [1.27, 0.757, 8.721], [6.419, 0.495, 10.148], [1.035, 3.423, 11.898], [0.269, 9.429, 5.625], [5.67, 9.144, 5.657], [10.092, 8.262, 11.428], [3.605, 5.446, 9.809], [2.613, 5.385, 7.465], [5.971, 8.371, 10.112], [7.86, 4.992, 8.026], [8.038, 2.604, 7.207], [4.372, 8.428, 10.056], [3.978, 0.631, 5.625], [2.709, 4.539, 6.081], [9.144, 6.199, 9.95], [2.919, 6.415, 10.96], [3.137, 3.019, 6.378], [5.168, 0.045, 7.922], [8.206, 8.943, 8.249], [1.102, 9.838, 9.567], [0.126, 0.5, 6.008], [1.202, 4.577, 5.489], [2.591, 0.856, 7.794], [2.033, 5.117, 17.876], [9.595, 8.329, 7.671], [6.825, 8.054, 5.932], [3.959, 7.578, 11.39], [2.78, 1.459, 6.293], [4.318, 2.054, 9.758], [8.992, 4.563, 5.687], [9.394, 6.767, 11.473], [10.44, 6.802, 5.696], [6.906, 9.619, 12.273], [10.389, 5.257, 6.169], [1.024, 8.79, 10.839], [3.793, 6.082, 8.306], [9.608, 1.721, 11.82], [9.562, 3.658, 9.89], [6.73, 0.042, 13.615], [3.939, 5.173, 5.193], [8.042, 10.459, 7.684], [7.034, 8.044, 7.56], [0.086, 0.824, 7.62], [4.993, 6.322, 7.263], [9.786, 8.22, 6.055], [7.77, 4.099, 6.677], [8.274, 9.13, 9.852], [9.235, 4.966, 8.896], [4.962, 0.678, 9.406], [6.305, 4.276, 6.018], [5.329, 0.082, 6.299], [10.478, 2.712, 10.847], [7.97, 1.132, 6.572], [10.423, 5.112, 7.804], [1.652, 7.318, 10.443], [9.846, 5.14, 18.231], [2.066, 1.745, 18.054], [5.735, 7.075, 23.776], [9.774, 3.422, 20.204], [3.32, 3.23, 16.263], [9.97, 2.269, 17.993], [9.876, 7.258, 19.905], [1.87, 9.225, 17.942], [8.497, 1.824, 22.013], [1.777, 8.82, 23.402], [4.364, 0.072, 22.302], [4.871, 4.94, 17.937], [9.611, 3.574, 22.302], [6.091, 1.732, 19.673], [5.775, 5.318, 21.82], [1.864, 3.557, 19.899], [5.756, 3.869, 15.158], [7.343, 5.113, 17.968], [8.177, 7.07, 23.828], [2.925, 0.071, 23.826], [3.248, 5.322, 22.014], [4.581, 10.495, 20.165], [0.484, 7.073, 23.774], [4.62, 1.853, 18.387], [5.735, 3.571, 23.777], [0.527, 8.82, 21.817], [2.925, 3.571, 23.83], [1.776, 5.321, 23.402], [8.176, 0.071, 23.826], [7.029, 8.82, 23.403], [7.012, 10.404, 19.487], [1.777, 1.819, 23.402], [4.716, 7.0, 20.219], [0.525, 5.322, 21.816], [10.0, 0.031, 19.956], [1.005, 8.861, 19.731], [4.566, 3.726, 20.158], [3.248, 1.823, 22.013], [8.499, 8.821, 22.013], [8.496, 5.322, 22.012], [0.978, 5.405, 19.594], [8.842, 8.279, 17.108], [2.863, 1.291, 14.104], [7.18, 3.606, 20.047], [8.176, 3.573, 23.829], [5.775, 1.813, 21.82], [5.844, 5.324, 19.708], [0.525, 1.812, 21.818], [4.34, 1.941, 15.2], [7.399, 2.171, 18.042], [7.028, 1.82, 23.404], [5.778, 8.776, 19.728], [1.668, 9.794, 14.058], [3.297, 3.538, 18.351], [3.323, 0.132, 18.438], [8.67, 6.833, 18.349], [4.362, 3.573, 22.306], [0.745, 1.774, 19.674], [2.925, 7.071, 23.827], [5.776, 8.819, 21.819], [1.91, 7.098, 19.899], [9.614, 0.072, 22.301], [7.028, 5.321, 23.404], [3.248, 8.821, 22.012], [0.485, 3.573, 23.772], [4.363, 7.073, 22.303], [5.735, 0.072, 23.775], [0.484, 0.072, 23.774], [2.035, 0.137, 20.068], [4.837, 8.902, 15.933], [7.498, 6.004, 15.497], [9.613, 7.072, 22.3], [6.442, 9.456, 14.828], [3.219, 8.77, 14.874], [0.545, 8.372, 14.666], [1.239, 4.788, 14.358], [8.664, 8.076, 14.587], [8.72, 0.103, 17.846], [4.855, 6.792, 15.911], [0.922, 2.826, 15.804], [5.69, 1.254, 13.66], [5.966, 5.308, 16.303], [2.05, 6.694, 15.902], [3.029, 1.563, 11.646], [4.787, 8.956, 17.965], [0.267, 0.806, 14.187], [8.593, 3.534, 18.671], [7.075, 7.202, 19.451], [7.718, 4.586, 13.537], [4.256, 0.338, 16.325], [10.386, 5.684, 12.216]]}, "structure_after_r2SCAN": {"cell_angstrom": [10.5, 10.5, 29.0], "elements": "O O O O Si O O Si O O O Si O O Si O O Si O O O O O O O O O O Si O Si O Si O O Si O Si O O O O Si O Si O O Si O O Si Si Si O O Si O O O O O Si Si O Si Si O Si Si Si O O O O O O O O O O O Hf Hf O Hf Hf O O O O O O O O O O O O O Hf O Hf O Hf O O O Hf O O O O Hf O O O O O Hf O Hf O Hf Hf Hf Hf Hf Hf Hf Hf O O O Hf Hf O O Hf O O O Hf O Hf O O O O Sr Sr O Sr O Nb Sr Sr O O Nb O Sr O O", "tags": "1011110101001111001100110100100110001000100101010101011100000001010010011121111122212121112221212222221212111222111122121121111121221222222211121111111111111111111", "positions_angstrom": [[1.051, 1.962, 9.804], [8.316, 8.392, 5.349], [2.544, 5.493, 12.147], [1.85, 9.66, 11.897], [9.79, 1.451, 13.381], [8.13, 6.766, 12.322], [6.318, 6.711, 5.17], [1.105, 4.937, 12.667], [1.421, 1.264, 5.424], [9.337, 2.819, 14.053], [6.534, 1.057, 5.849], [5.37, 5.598, 5.862], [4.013, 10.063, 10.126], [3.754, 7.711, 8.746], [6.985, 9.577, 10.675], [8.79, 0.204, 13.854], [9.181, 1.003, 5.49], [1.27, 0.757, 8.721], [6.462, 0.514, 10.165], [0.986, 3.479, 11.838], [0.269, 9.429, 5.625], [5.67, 9.144, 5.657], [10.12, 8.293, 11.4], [3.626, 5.444, 9.801], [2.613, 5.385, 7.465], [6.0, 8.417, 10.139], [7.86, 4.992, 8.026], [8.038, 2.604, 7.207], [4.4, 8.477, 10.034], [3.978, 0.631, 5.625], [2.709, 4.539, 6.081], [9.133, 6.275, 9.83], [2.934, 6.455, 10.922], [3.137, 3.019, 6.378], [5.168, 0.045, 7.922], [8.206, 8.943, 8.249], [1.074, 9.834, 9.494], [0.126, 0.5, 6.008], [1.202, 4.577, 5.489], [2.591, 0.856, 7.794], [1.929, 4.638, 17.294], [9.595, 8.329, 7.671], [6.825, 8.054, 5.932], [3.989, 7.591, 11.342], [2.78, 1.459, 6.293], [4.462, 2.144, 9.605], [8.992, 4.563, 5.687], [9.372, 6.829, 11.338], [10.44, 6.802, 5.696], [7.105, 9.638, 12.272], [10.389, 5.257, 6.169], [1.059, 8.815, 10.79], [3.793, 6.082, 8.306], [9.662, 1.647, 11.699], [9.511, 3.681, 9.901], [7.176, -0.057, 13.688], [3.939, 5.173, 5.193], [8.042, 10.459, 7.684], [7.034, 8.044, 7.56], [0.086, 0.824, 7.62], [4.993, 6.322, 7.263], [9.786, 8.22, 6.055], [7.77, 4.099, 6.677], [8.306, 9.132, 9.842], [9.235, 4.966, 8.896], [5.024, 0.705, 9.393], [6.305, 4.276, 6.018], [5.329, 0.082, 6.299], [10.468, 2.716, 10.79], [7.97, 1.132, 6.572], [10.423, 5.112, 7.804], [1.664, 7.33, 10.382], [9.783, 4.59, 17.453], [2.082, 1.379, 17.475], [5.668, 6.602, 23.107], [9.786, 3.056, 19.559], [3.31, 3.039, 15.683], [9.927, 1.772, 17.439], [9.625, 6.528, 19.354], [1.888, 8.725, 17.309], [8.431, 1.351, 21.345], [1.711, 8.348, 22.733], [4.297, -0.401, 21.634], [4.789, 4.679, 17.361], [9.545, 3.101, 21.634], [6.013, 1.282, 18.973], [5.709, 4.845, 21.151], [1.843, 3.111, 19.328], [5.883, 3.823, 14.722], [7.275, 4.574, 17.542], [8.11, 6.597, 23.16], [2.858, -0.402, 23.158], [3.182, 4.849, 21.346], [4.51, 10.147, 19.474], [0.418, 6.6, 23.105], [4.685, 1.443, 17.455], [5.668, 3.098, 23.109], [0.461, 8.347, 21.148], [2.859, 3.098, 23.161], [1.71, 4.848, 22.733], [8.11, -0.402, 23.158], [6.963, 8.347, 22.735], [6.94, 9.963, 18.792], [1.711, 1.346, 22.734], [4.709, 6.541, 19.563], [0.459, 4.849, 21.147], [9.878, -0.41, 19.323], [0.764, 8.434, 18.975], [4.596, 3.205, 19.45], [3.182, 1.35, 21.345], [8.433, 8.348, 21.344], [8.43, 4.849, 21.343], [0.8, 4.897, 18.983], [9.555, 7.901, 16.85], [3.495, 1.119, 13.524], [7.179, 3.032, 19.488], [8.11, 3.1, 23.161], [5.709, 1.34, 21.152], [5.835, 4.889, 19.102], [0.458, 1.34, 21.149], [4.541, 1.686, 15.064], [7.344, 1.728, 17.374], [6.962, 1.347, 22.736], [5.709, 8.362, 19.054], [2.159, 9.849, 13.878], [3.269, 3.169, 17.775], [3.215, -0.323, 17.794], [8.677, 6.336, 17.602], [4.296, 3.1, 21.638], [0.713, 1.337, 19.057], [2.859, 6.598, 23.159], [5.71, 8.346, 21.151], [1.654, 6.657, 19.136], [9.547, -0.401, 21.632], [6.962, 4.848, 22.736], [3.182, 8.348, 21.344], [0.418, 3.1, 23.103], [4.297, 6.6, 21.635], [5.669, -0.4, 23.107], [0.418, -0.401, 23.105], [1.898, -0.365, 19.389], [4.96, 8.631, 15.332], [7.778, 5.909, 15.462], [9.547, 6.599, 21.632], [6.859, 9.321, 14.855], [3.524, 8.383, 14.102], [0.865, 8.577, 14.467], [1.055, 4.979, 14.235], [9.132, 7.953, 14.31], [8.654, -0.316, 17.148], [5.0, 6.608, 15.39], [0.806, 3.014, 15.645], [6.311, 1.243, 13.932], [6.046, 5.165, 15.924], [2.092, 6.771, 15.781], [3.03, 1.967, 11.422], [4.691, 8.603, 17.332], [0.752, 1.004, 13.867], [8.525, 3.037, 18.078], [6.919, 6.882, 18.394], [7.872, 4.478, 13.269], [3.789, -0.155, 15.693], [10.37, 5.727, 12.026]]}, "run_times": ["melt and quench of 2 cells with the learned potential PET-MAD, 64 runs (163 atoms): 3,030 to 8,620 s each on 4 vCPUs (AMD EPYC, Intel Xeon).", "r²SCAN relaxation, 128 runs (163 atoms): 146 to 1,236 s each on 16 vCPUs (AMD EPYC, Intel Xeon).", "HSE06 single point, 4 runs (163 atoms): 432 to 804 s each on 16 vCPUs (AMD EPYC)."]}